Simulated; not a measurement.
{"reaction": "PMeCl2 → PCl2 + Me", "what": "Loss of Me from dichloro(methyl)phosphine as a radical, in the gas", "ligands": {"Me": "methyl"}, "about": "Each species is calculated as one uncharged molecule in vacuum, in its lowest form found, whatever its form in a real solid, liquid or vapour. Molecules are chosen to fill series, and some have never been made.", "series": ["Loss of Me from MMeCl2 as a radical, in the gas", "Loss of X from PCl2X as a radical, in the gas", "Loss of Me from PMeZ2 as a radical, in the gas"], "method": {"program": "The DFT code, in Gaussian basis sets, with all electrons and scalar relativity (X2C).", "structures": "Shapes, conformers and spins were searched with the learned potential OrbMol-v2. The lowest few of each spin were then relaxed in PBE0-D3(BJ), which also gave the harmonic vibrations. That used x2c-TZVPPall on C and H, and the energies' basis on other atoms.", "energies": "Single points on those structures, each with a search for lower electronic states, in x2c-TZVPPall (quadruple zeta from K on) with added diffuse functions, and with no counterpoise correction. Open shells are unrestricted, and so is a singlet where that lowers it. Each species has the spin that is lowest in ωB97M-V, which is the main method. ωB97M(2) is a double hybrid.", "CCSD(T)": "On restricted Hartree–Fock orbitals, in x2c-TZVPPall, plus MP2's change on going to x2c-QZVPPall with added diffuse functions. Hf to Hg instead have cc-pwCVTZ-PP and cc-pwCVQZ-PP, with core potentials. The valence is correlated, with any shells just under it, and the rest is frozen. It isn't extrapolated to a complete basis.", "thermal_terms": "An ideal gas at 1 bar, of rigid rotors with PBE0-D3(BJ)'s unscaled harmonic vibrations. The entropy of modes under about 100 cm⁻¹ is damped by Grimme's formula. Only one conformer counts, so entropies and free energies of floppy molecules are rough. All the methods share these terms, and the spin–orbit shift.", "charges_and_bond_orders": "Intrinsic charges and spin populations come from the DFT code's own form of intrinsic atomic orbitals, and bond orders are Wiberg–Mayer indices in similar orbitals.", "spin_orbit_coupling": "Only degenerate radicals' first-order lowering is counted, from their PBE0 orbitals, or for a free atom from the DFT code's built-in PBE atom."}, "check_against_measurements": "On 36 measured main-group bond enthalpies (nearly all to H, halogens or alkyls, and none of them to Ga or In), ωB97M-V is off by a mean of 10 kJ/mol (3.1%), and passes the marks that were set beforehand. Its changes between like molecules are 18% off, and 40 of the 40 clear ones have the right sign. The other methods' mean errors are PBE0-D3(BJ) 4.7% on 39, r²SCAN-D4 5.4% on 39, ωB97M(2) 3.3%, CCSD(T) 3.3% on 38. Cases that the two ωB97M functionals were probably fitted to don't count for those.", "check_of_the_search": "Of 139 random reactions that were searched again, with 2.5 times the effort and other random starts, 0 of 263 species and 2 of 32 saddles came out over 4 kJ/mol lower. The largest fall in a barrier was 41 kJ/mol (13%). The reaction enthalpies moved by a mean of 0.1 kJ/mol (0.04%). That leaves out 1 whose repeat hadn't ended.", "products_less_reactants": {"enthalpy_at_298_K_kJ_per_mol": {"ωB97M-V": 299.2, "PBE0-D3(BJ)": 286.6, "r²SCAN-D4": 268.0, "ωB97M(2)": 301.1, "CCSD(T)": 291.7}, "agreement": "The 5 values agree on its sign. They span 33 kJ/mol, or 11% of ωB97M-V's.", "its_parts_kJ_per_mol": {"ωB97M-V electronic energy": 315.0, "spin–orbit shift": 0.0, "PBE0-D3(BJ) zero-point energy": -21.6, "heating to 298 K": 5.8}, "PBE0-D3(BJ)_entropy_at_298_K_J_per_mol_K": 160, "ωB97M-V_Gibbs_energy_at_1_bar_kJ_per_mol": {"298 K": 251, "500 K": 219, "700 K": 186}, "D3(BJ)_dispersion's_part_of_PBE0's_value_kJ_per_mol": 7.8}, "the_broken_bond_in_PBE0-D3(BJ)": {"ligand": "Me", "distances_Å": {"P–C": 1.824}, "bond_order": 0.99, "relaxed_force_constant_N_per_m": 291, "ligand's_intrinsic_charge_e": -0.14, "ligand's_Bader_charge_e": -0.45, "electronic_energy_to_part_the_unrelaxed_fragments_kJ_per_mol": 332, "their_relaxation_afterwards_kJ_per_mol": {"the rest": -1, "the ligand": -28}}, "ceilings_on_the_rate": {"method": "A rough ceiling, as no path was searched: the equilibrium constant, times the rate at which the two products would rejoin if every collision of hard spheres 5 Å across did so, and at most kT/h. A barrier to rejoining, a change of spin or the need to line up makes the real rate lower, perhaps by powers of ten. It's the forward rate alone, in the high-pressure limit, so a small molecule at a reactor's pressure can be far slower, and a surface far faster. The rates aren't checked against measurements, and an error of 10 kJ/mol changes one 8-fold at 300 °C. The methods share their entropies, whose error can be tenfold too, and isn't in the spread.", "200 °C": {"log10_of_the_rate_per_s": {"ωB97M-V": -14.6, "PBE0-D3(BJ)": -13.2, "r²SCAN-D4": -11.1, "ωB97M(2)": -14.8, "CCSD(T)": -13.8}, "spread_across_methods_in_powers_of_ten": 3.7, "in_ωB97M-V": {"set_by": "the products' parting", "ΔH_kJ_per_mol": 300, "log10_of_the_prefactor_of_exp(−ΔH/RT)_per_s": 18.5}}, "300 °C": {"log10_of_the_rate_per_s": {"ωB97M-V": -8.9, "PBE0-D3(BJ)": -7.7, "r²SCAN-D4": -6.0, "ωB97M(2)": -9.0, "CCSD(T)": -8.2}, "spread_across_methods_in_powers_of_ten": 3.0, "in_ωB97M-V": {"set_by": "the products' parting", "ΔH_kJ_per_mol": 299, "log10_of_the_prefactor_of_exp(−ΔH/RT)_per_s": 18.4}}, "400 °C": {"log10_of_the_rate_per_s": {"ωB97M-V": -4.9, "PBE0-D3(BJ)": -3.9, "r²SCAN-D4": -2.4, "ωB97M(2)": -5.0, "CCSD(T)": -4.3}, "spread_across_methods_in_powers_of_ten": 2.6, "in_ωB97M-V": {"set_by": "the products' parting", "ΔH_kJ_per_mol": 299, "log10_of_the_prefactor_of_exp(−ΔH/RT)_per_s": 18.3}}}, "species": [{"species": "PMeCl2", "name": "dichloro(methyl)phosphine", "formula": "CH3Cl2P", "spin": "singlet", "starts_relaxed": {"by the learned potential": 24, "by DFT, until clearly higher": 3}, "in_PBE0-D3(BJ)": {"bonds_to_the_centre": [{"ligand": "Me", "count": 1, "distances_Å": {"P–C": 1.824}, "bond_order": 0.99, "relaxed_force_constant_N_per_m": 291, "ligand's_intrinsic_charge_e": -0.14}, {"ligand": "Cl", "count": 2, "distances_Å": {"P–Cl": 2.061}, "bond_order": 0.91, "relaxed_force_constant_N_per_m": 243, "ligand's_intrinsic_charge_e": -0.27}], "angles_degrees": {"C–P–Cl": [98], "Cl–P–Cl": [102]}, "centre's_charge_e": {"intrinsic": 0.69, "Bader": 1.61}, "dipole_moment_D": 2.14, "highest_filled_level_eV": -7.54, "orbital_gap_eV": 6.5, "zero_point_energy_kJ_per_mol": 107.3, "entropy_at_298_K_J_per_mol_K": 321, "strongest_harmonic_infrared_bands_[cm⁻¹,km/mol]": [[499, 157], [703, 24], [877, 22], [1305, 13], [1441, 17]], "atoms_Å": "P 0.000 0.000 0.000; C 0.335 -1.581 0.846; H 0.329 -2.372 0.094; H -0.473 -1.758 1.558; H 1.292 -1.569 1.366; Cl 1.774 0.171 -1.036; Cl 0.327 1.270 1.591"}}, {"species": "PCl2", "name": "phosphorus dichloride", "formula": "Cl2P", "spin": "doublet", "⟨S²⟩_in_ωB97M-V": 0.753, "starts_relaxed": {"by the learned potential": 8, "by DFT, until clearly higher": 3}, "in_PBE0-D3(BJ)": {"bonds_to_the_centre": [{"ligand": "Cl", "count": 2, "distances_Å": {"P–Cl": 2.034}, "bond_order": 1.05, "relaxed_force_constant_N_per_m": 269, "ligand's_intrinsic_charge_e": -0.21}], "angles_degrees": {"Cl–P–Cl": [102]}, "centre's_charge_e": {"intrinsic": 0.42, "Bader": 1.13}, "centre's_intrinsic_spin_population": 0.84, "dipole_moment_D": 0.57, "highest_filled_level_eV": -6.64, "orbital_gap_eV": 3.46, "zero_point_energy_kJ_per_mol": 7.6, "entropy_at_298_K_J_per_mol_K": 287, "strongest_harmonic_infrared_bands_[cm⁻¹,km/mol]": [[207, 1], [524, 145], [534, 38]], "atoms_Å": "P 0.000 0.000 0.000; Cl -0.631 -0.293 1.912; Cl 1.690 -1.129 -0.078"}}, {"species": "Me", "name": "methyl radical", "formula": "CH3", "smiles": "[CH3]", "spin": "doublet", "⟨S²⟩_in_ωB97M-V": 0.753}], "run_times": ["search over shapes, conformers and spins, with the learned potential OrbMol-v2, 3 runs (3 to 7 atoms): 11 to 23 s each on 4 vCPUs (AMD EPYC).", "PBE0-D3(BJ) relaxations and vibrations, in the DFT code, 3 runs (3 to 7 atoms): 14 to 137 s each on 4 vCPUs (AMD EPYC, Intel Xeon).", "single points in four functionals, with PBE0's charges and bond orders, in the DFT code, 3 runs (3 to 7 atoms): 11 to 56 s each on 4 vCPUs (AMD EPYC).", "CCSD(T) in a triple-zeta basis, and MP2 in a quadruple-zeta one, in the DFT code (7 atoms): 22 s on 8 vCPUs (AMD EPYC).", "CCSD(T) in a triple-zeta basis, and MP2 in a quadruple-zeta one, in the DFT code, 2 runs (3 to 4 atoms): 4 to 9 s each on 4 vCPUs (AMD EPYC).", "PBE0-D3(BJ) single points of the two unrelaxed fragments, in the DFT code (3 atoms): 8 s on 4 vCPUs (AMD EPYC)."]}